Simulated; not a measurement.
{"formula": "La2Zr2O7", "space_group": "Fd-3m", "property": "the elastic constants, and the bulk, shear and Young's moduli", "method": {"name": "small strains, starting from the crystal as relaxed in optB88-vdW", "program": "VASP 6.6.1", "run_in": "optB88-vdW", "as_run": ["VASP strained the relaxed crystal, in optB88-vdW."], "in_general": "The cell is strained slightly along each independent direction, its atoms are relaxed, and the elastic constants are read from the stresses, in the ground state's own method and magnetic order. The moduli are Hill's means for a dense polycrystal at 0 K. They say how a perfect crystal gives at first, and nothing of when it yields or breaks. Our DFT code, VASP or ABINIT gives the forces and stresses, and our own scripts fit the constants to them. Outside our DFT code they also relax the atoms, and they correct VASP's stress for its cutoff."}, "notes": ["VASP strained the relaxed crystal, in optB88-vdW."], "values": {"bulk_modulus_in_GPa": 163, "shear_modulus_in_GPa": 85, "Young's_modulus_in_GPa": 218}, "structure": {"origin_choice": 2, "cell": {"a": 10.833}, "sites": [["La", "16c", 0, 0, 0], ["Zr", "16d", 0.5, 0.5, 0.5], ["O", "8a", 0.125, 0.125, 0.125], ["O", "48f", 0.418, 0.125, 0.125]], "relaxed_in": "optB88-vdW", "starting_structure": "a measured one from the Crystallography Open Database"}, "notes_on_the_results": {"notes": ["Elastic constants in GPa (atoms relaxed under strains of about 1%): C₁₁ = 270, C₁₂ = 109, C₄₄ = 89.0.", "A polycrystal, by Hill's mean: bulk modulus 163 GPa, shear modulus 85.3 GPa, Young's modulus 218 GPa, Poisson's ratio 0.28."]}, "run_times": {"this_calculation": ["The learned potential PET-OMat, finite-difference Hessian to precondition DFT's relaxation, 2 runs (22 atoms): 12 to 13 s each on 4 vCPUs (AMD EPYC).", "VASP, optB88-vdW relaxation in a fixed cell for the elastic constants, 2 runs (22 atoms, 4×4×4 k-mesh, 3 steps): 8.1 to 20 min each on 32 vCPUs (AMD EPYC).", "Together these used 15 vCPU-hours."]}}